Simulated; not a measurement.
{"formula": "HgSb4Se7", "space_group": "P-3m1", "property": "spin–orbit splittings at the band edges", "method": {"name": "r²SCAN with spin–orbit coupling", "program": "dft", "known_error": "In our tests on 11 semiconductors with no atom heavier than tellurium, r²SCAN's split-off energies were typically 5% under the measured ones (in Carrier and Wei, arXiv:cond-mat/0403409), while its gaps are usually too narrow, and its spin splittings have had only one test against measurement (Sakano et al., arXiv:1205.3005)."}, "notes": ["The bands, and so the gap, were made self-consistent with spin–orbit coupling, with no atom moved.", "The crystal has an inversion, which with time reversal keeps every level twofold, so no band's spins are split.", "The remaining notes are on the crystal's structure and ground state.", "The ground state's two gaps alone don't show whether spin–orbit coupling has inverted the bands."], "caution": "Some of these results are doubtful; see the notes after them.", "structure": {"cell": {"a": 4.057, "c": 22.287}, "sites": [["Hg", "1a", 0, 0, 0], ["Sb", "2d", "1/3", "2/3", 0.1551], ["Sb", "2d", "1/3", "2/3", 0.4163], ["Se", "1b", 0, 0, 0.5], ["Se", "2c", 0, 0, 0.2229], ["Se", "2d", "1/3", "2/3", 0.6525], ["Se", "2d", "1/3", "2/3", 0.9277]], "relaxed_in": "r²SCAN+rVV10", "starting_structure": "a calculated one, made by putting other elements into a structure from the Materials Project or the Crystallography Open Database and relaxing it with the learned potential PET-OMat"}, "values": {"r²SCAN_gap_without_the_coupling_eV": 0.17, "r²SCAN_gap_with_the_coupling_eV": 0.09, "valence_top_at": "Γ", "conduction_bottom_at": "Γ", "valence_spin_splitting_meV": 0, "valence_spin_splitting_coefficient_α_eV_Å": 0, "conduction_spin_splitting_meV": 0, "conduction_spin_splitting_coefficient_α_eV_Å": 0}, "ground_state": {"method": "r²SCAN+rVV10", "program": "dft", "energy_above_hull_meV_per_atom": 29, "magnetic_order": "none"}, "notes_on_the_results": {"notes": ["In so narrow a gap the coupling may have inverted the bands, which this calculation doesn't check.", "Without the coupling, neither edge is a threefold level that lies clear of the other bands, so no split-off energy is given.", "The remaining notes are on the crystal's structure and ground state.", "In r²SCAN+rVV10, a gap as narrow as this crystal's is often half the real one, or less."]}, "run_times": {"this_property": ["r²SCAN single point, 2 runs (12 atoms): 9 s (36 k-points) and 20 s (162 k-points) on 4 vCPUs (Intel Xeon).", "r²SCAN single point with band energies (12 atoms, 144 k-points, bands at 71 k-points): 16 s on 16 vCPUs (Intel Xeon).", "r²SCAN single point with band energies, 2 runs (12 atoms, 144 k-points): 15 s (bands at 3 k-points) and 24 s (bands at 30 k-points) on 4 vCPUs (Intel Xeon).", "r²SCAN+SOC single point with band energies (12 atoms, 98 k-points, with a search for the band edges over many further k-points): 21 s on 16 vCPUs (Intel Xeon).", "Together these used 14 vCPU-minutes."]}}